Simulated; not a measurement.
{"formula": "LaZn3As3", "space_group": "P6_3/m", "property": "refractive index and optical absorption", "method": {"name": "r²SCAN+rVV10 by independent particles, moved to HSE06's gap, without excitons, local fields, phonons or spin–orbit coupling", "program": "dft", "known_error": "In our tests on 54 crystals with direct gaps over 1.2 eV, it missed the refractive index measured below the gap by 3% on average, while Abbe numbers were about a quarter too high, and absorption near the edge was often only half the measured."}, "notes": ["r²SCAN+rVV10 misplaces the f levels of La, so the transitions from or to them are unreliable."], "caution": "Some of these results are doubtful; see the notes after them.", "structure": {"cell": {"a": 9.809, "c": 4.106}, "sites": [["La", "2c", "1/3", "2/3", 0.25], ["Zn", "6h", 0.3784, 0.047, 0.25], ["As", "6h", 0.4181, 0.3122, 0.25]], "relaxed_in": "r²SCAN+rVV10", "starting_structure": "a calculated one from the Alexandria database"}, "values": {"refractive_index_at_long_wavelengths": 3.5, "electronic_permittivity": 12.3, "refractive_index_at_589_nm": 4.11, "refractive_index_at_589_nm_by_polarisation": {"across c": 3.96, "along c": 4.41}, "birefringence_at_long_wavelengths": 0.109, "birefringence_at_589_nm": 0.451, "abbe_number": null, "onset_of_direct_absorption_at_1_per_μm_eV": 1.25, "onset_above_band_gap_eV": 0.37, "onset_of_direct_absorption_at_10_per_μm_eV": 1.66, "direct_absorption_at_589_nm_per_μm": 13, "efficiency_of_an_ideal_solar_cell_0.5_μm_thick_by_direct_absorption_percent": 20.5}, "ground_state": {"method": "r²SCAN+rVV10", "program": "dft", "energy_above_hull_meV_per_atom": 64, "magnetic_order": "none"}, "notes_on_the_results": {"notes": ["Every transition is moved up by 0.22 eV, which makes the least direct gap 1.17 eV, as in HSE06. The band gap in HSE06 is 0.88 eV, and without phonons nothing is absorbed between the two.", "The transition across r²SCAN+rVV10's least direct gap, at Γ, is forbidden or nearly so: its Kane energy 2|p|²/m is under 0.01 eV. The first transition at that point whose mean Kane energy is 1 eV or more lies 0.55 eV higher.", "Some polarisation reaches 1 per μm at 1.24 eV, and at 1.35 eV all of them do, a spread of 0.11 eV. By axis, it is first reached at 1.24 eV across c and 1.35 eV along c.", "Up to 8 eV, the mean ε₂, smoothed by 0.1 eV, has a peak of 19 at 3.0 eV.", "Light of 589 nm lies above the direct gap, so the index there is the real part of a complex one, which we haven't tested and which can change fast with the wavelength. The mean index rises by 0.4540 from 656 to 486 nm, for an Abbe number of 6.9, which doesn't count, since the crystal absorbs at or near those wavelengths.", "Sunlight (AM1.5G) offers 52.1 mA/cm² above the band gap of 0.88 eV, of which a film 500 nm thick on a mirror, with no reflection at its front, absorbs 37.8 by direct transitions. With only the radiative loss of a perfect absorber with that gap, a film's efficiency would be 20.5%.", "The onsets share the error of HSE06's gap. In our tests on 27 semiconductors to which it gave under 1 eV, HSE06 missed the measured gap by 0.2 eV on average.", "The remaining notes are on the crystal's structure and ground state.", "The crystal lies 64 meV per atom above another structure of this formula, a measured one (COD 4326722) in space group Pnma.", "At its size, the gap in r²SCAN+rVV10 is typically 20 to 40% too narrow, by our tests, and can be under half the real one."]}, "run_times": {"this_property": ["HSE06 single point with band energies (14 atoms, 63 k-points, bands at 2 k-points): 28 s on 16 vCPUs (AMD EPYC).", "r²SCAN+rVV10 single point with independent-particle optics (14 atoms, 144 k-points, 179 bands, k·p interpolation between the k-points): 1.8 min on 4 vCPUs (Intel Xeon).", "r²SCAN+rVV10 single point with independent-particle optics (14 atoms, 144 k-points, 1 k-point for the optics, 46 empty bands): 54 s on 4 vCPUs (Intel Xeon).", "Together these used 18 vCPU-minutes."]}}